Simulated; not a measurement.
{"property": "adsorption energy", "adsorbate": "SiH2(NHtBu)2", "adsorbate_name": "bis(tert-butylamino)silane", "adsorbate_formula": "C8H22N2Si", "surface": "bare monoclinic ZrO₂(-111)", "series": ["Adsorption of the disubstituted silanes, SiH2X2, on bare monoclinic ZrO₂(-111), changing the group X", "Adsorption of SiH2(NHtBu)2 on bare oxides, changing the oxide", "Adsorption of SiH2(NHtBu)2 on monoclinic ZrO₂(-111), changing how the surface is ended"], "definition": "The energy of the slab with one adsorbate, less those of the relaxed clean slab and the free adsorbate, so that a negative one means binding. It has no zero-point, thermal or spin–orbit term.", "method": "Plane-wave PAW DFT, with a dipole correction and Gaussian smearing of 0.01 eV, extrapolated to none. r²SCAN+rVV10 relaxed the slabs at a cutoff of 570 eV with the Γ point. rev-vdW-DF2, RPBE-D3, HSE06-D3 and ωB97M-V are self-consistent single points on those structures, at 510 eV (570 for ωB97M-V). D3 is the dftd3 library's, with zero damping for RPBE and Becke–Johnson damping for HSE06. The free adsorbate is in a box, at Γ, relaxed from a conformer that the learned potential OrbMol chose. The DFT code's cutoffs are the middle of a smooth edge, and its single points have its search for lower electronic states. The slab's runs have no spin, and that with the adsorbate was tested for a magnetic state.", "slab": "The slab was cut from the bulk crystal, with 3 trilayers, of which the lowest is held. Its back is bare and relaxed. Its cell has 72 O and 36 Zr, and one adsorbate on one side, which is 0.75 per nm².", "search": "The learned potential PET-MAD with D3 and another learned potential proposed poses from 240 starts and 48 further moves. DFT took a few steps in 10 trials, and went on to relax 3. The search was for the whole molecule, and didn't look for its reactions, whose products may lie much lower. Starts were put in contact, so a barrier may lie between the gas and a structure here.", "known_errors": "Against 25 measured energies of small molecules on bare MgO, TiO₂ and ZnO, r²SCAN+rVV10 passed our check. It missed them by 0.12 eV on average (20% of their mean), always binding too strongly, and changes between like cases by 0.08 eV (23%). The other methods' errors in the energies were 9% in rev-vdW-DF2, 17% in RPBE-D3, 24% in HSE06-D3 and 19% in ωB97M-V. None of those adsorbates had Si, so this case counts as unchecked. In 76 adsorptions of molecules on silicon and, less often, its oxide and nitride, mostly weak ones, the mean differences from our values corrected to CCSD(T) were 8% (0.05 eV) for r²SCAN+rVV10, 10% for rev-vdW-DF2, 12% for ωB97M-V, 15% for RPBE-D3 and 17% for HSE06-D3. In 70 random cases, two searches that were at least as thorough as this one differed by over 0.05 eV in five (by up to 1.2 eV, or about 50%), and in a sixth only one of them found a minimum with the molecule whole. So a lower structure is missed in a few per cent or more. In 25 cases, 1.3 to 2 times the area moved the energy by 0.02 eV on average (1%), and 0.19 at most. In 27 cases on nine crystalline faces, a slab half as thick again moved it by 0.01 eV on average (1%) and 0.08 at most, but on rutile TiO₂(110) the thickness moved it by up to 0.3 eV (12%).", "adsorption_energy_eV": {"r²SCAN+rVV10": -2.35, "rev-vdW-DF2": -1.94, "RPBE-D3": -1.95, "HSE06-D3": -2.76, "ωB97M-V": -2.51}, "agreement": "The 5 functionals agree on the sign. They span 0.82 eV, or 35% of r²SCAN+rVV10's value.", "log10_of_the_desorption_rate_per_s": {"about": "Only an estimate, which takes the binding energy for the barrier. Its prefactor of 1e16 per second is assumed, and could be off by two or three powers of ten. Each 0.1 eV of error in the energy is about another, and r²SCAN+rVV10 mostly binds too strongly, so the true rate is probably higher, and may lie outside the range. A reaction may come first.", "150 °C": {"r²SCAN+rVV10": -12, "range_over_the_functionals": [-17, -7]}, "300 °C": {"r²SCAN+rVV10": -5, "range_over_the_functionals": [-8, -1]}}, "in_r²SCAN+rVV10": {"geometry": {"about": "A bond here is a distance within 0.4 Å of the sum of two covalent radii, or 0.3 Å with H.", "binding": "Its Si is bonded to 1 O of the surface; 2 of its N are each bonded to 1 Zr of the surface; 1 of its H is bonded to 1 Zr of the surface. It donates 1 hydrogen bond.", "bonds_to_the_surface": {"adsorbate Si (which had bonds to 2 H and 2 N) to surface O (which had bonds to 3 Zr)": {"ang": [1.73], "bond_index_ICOBI": [0.57]}, "adsorbate N (which had bonds to 1 C, 1 H and 1 Si) to surface Zr (which had bonds to 6 O)": {"ang": [2.46, 2.53], "bond_index_ICOBI": [0.34, 0.32]}, "adsorbate H (which had bonds to 1 Si) to surface Zr (which had bonds to 6 O)": {"ang": [2.09], "bond_index_ICOBI": [0.26]}}, "hydrogen_bonds_ang": [{"adsorbate N–H···O": 2.27}], "height_of_its_lowest_Si_over_the_outermost_O_ang": 1.2, "its_most_changed_bonds_free_and_adsorbed_ang": {"Si–H": [[1.484, 1.676], [1.489, 1.495]], "Si–N": [[1.712, 1.848], [1.72, 1.79]], "C–N": [[1.469, 1.506], [1.468, 1.494]]}, "largest_move_in_the_slab_but_for_H_ang": {"Zr": 0.15}, "shortest_distance_to_its_periodic_images_ang": 4.08}, "parts_of_the_energy_eV": {"straining_the_slab": 0.56, "straining_the_adsorbate": 2.23, "between_its_periodic_images_without_the_slab": -0.02, "joining_the_two_in_those_shapes": -5.12}, "rVV10's_term_within_the_whole_eV": -0.85, "bader_charges_e": {"net_on_the_adsorbate's_atoms": 0.21, "at_its_closest_bonds_before_and_after": {"adsorbate Si (which had bonds to 2 H and 2 N)": [3.03, 3.07], "surface O (which had bonds to 3 Zr)": [-1.36, -1.52], "adsorbate H (which had bonds to 1 Si)": [-0.72, -0.69], "adsorbate N (which had bonds to 1 C, 1 H and 1 Si)": [-1.55, -1.5]}}, "dipole_of_the_free_adsorbate_debye": 1.26, "shift_of_the_vacuum_level_on_adsorption_eV": -0.64, "other_relaxed_structures": [{"binding": "1 of its H is bonded to 1 Zr of the surface; its Si is bonded to 1 O of the surface; 2 of its N are each bonded to 1 Zr of the surface.", "closest_bonds": ["adsorbate H (which had bonds to 1 Si) to surface Zr (which had bonds to 6 O), 1.99 Å", "adsorbate Si (which had bonds to 2 H and 2 N) to surface O (which had bonds to 3 Zr), 1.71 Å"], "energy_from_the_same_zero_eV": -2.19}, {"binding": "2 of its N are each bonded to 1 Zr of the surface; its Si is bonded to 1 O of the surface.", "closest_bonds": ["adsorbate N (which had bonds to 1 C, 1 H and 1 Si) to surface Zr (which had bonds to 6 O), 2.36 Å", "adsorbate Si (which had bonds to 2 H and 2 N) to surface O (which had bonds to 2 Zr), 1.69 Å"], "energy_from_the_same_zero_eV": -2.04}], "structure": {"about": "In Å, from the slab's nearest atom, with z along the outward normal.", "cell_ang": [[11.97, 0.0, 0.0], [-4.981, 11.115, 0.0], [0.0, 0.0, 33.0]], "adsorbate": ["Si -0.28 -0.01 1.71", "H -1.77 0.60 1.23", "H -1.05 -0.54 2.87", "C 1.72 -1.27 4.10", "C 1.41 -2.17 2.90", "C 0.31 -3.15 3.27", "C 2.69 -2.93 2.53", "N 0.99 -1.35 1.72", "H 2.10 -1.86 4.93", "H 2.49 -0.53 3.83", "H 0.83 -0.74 4.43", "H 0.07 -3.80 2.42", "H 0.63 -3.78 4.11", "H -0.61 -2.64 3.55", "H 2.49 -3.68 1.76", "H 3.08 -3.46 3.41", "H 3.47 -2.24 2.19", "H 1.84 -0.87 1.38", "C -1.42 2.87 2.94", "C 0.04 2.50 3.16", "C 0.19 1.87 4.54", "C 0.92 3.75 3.11", "N 0.50 1.56 2.09", "H -1.59 3.35 1.98", "H -2.07 2.00 3.02", "H -1.73 3.58 3.71", "H -0.45 0.98 4.64", "H 1.22 1.58 4.74", "H -0.11 2.58 5.31", "H 0.76 4.28 2.17", "H 1.98 3.48 3.19", "H 0.67 4.42 3.93", "H 1.49 1.35 2.28"], "nearest_atoms_of_the_slab": ["O 0.00 0.00 0.00", "Zr -2.00 0.48 -0.85", "O 2.72 1.03 0.53", "O 2.58 -1.47 -0.70", "O 0.00 3.93 0.02", "O 1.78 -3.84 -0.49", "O -2.96 4.75 0.50", "Zr 0.56 -2.13 -0.57", "O -0.68 -3.66 0.08", "Zr 1.18 2.06 -0.30", "O -3.92 -0.07 -0.50", "O -3.14 2.28 -0.70", "Zr -1.88 3.93 -0.96", "Zr 3.71 -3.25 -0.95", "O 2.47 3.66 -0.34", "Zr 1.20 5.46 -0.67", "Zr 3.76 0.23 -0.95", "O -0.72 2.01 -1.55", "Zr 0.47 -5.52 -0.40", "O 5.57 -3.65 -0.03", "O -1.49 -1.54 -1.37", "O -3.64 -2.62 0.51", "O 5.63 0.14 0.07"]}}, "orbital_levels_from_the_vacuum_eV": {"about": "A thin slab's edges differ from a thick crystal's, and may be those of either face. An empty level within 1.2 eV of the vacuum is left out.", "r²SCAN+rVV10": {"clean_slab_over_the_whole_zone": {"highest_filled": -6.85, "lowest_empty": -2.74}, "free_adsorbate": {"highest_filled": -5.37}, "with_the_adsorbate_on_the_mesh": {"highest_filled": -6.09, "lowest_empty": -2.11, "shares_of_those_on_the_adsorbate": [0.73, 0.03]}}, "HSE06": {"clean_slab_over_the_whole_zone": {"highest_filled": -7.54, "lowest_empty": -2.34}, "free_adsorbate": {"highest_filled": -6.06}, "with_the_adsorbate_on_the_mesh": {"highest_filled": -6.67, "lowest_empty": -1.72, "shares_of_those_on_the_adsorbate": [0.76, 0.03]}}}, "runs_below": "They are those on the slab with its adsorbate, and any that ran out of memory. The references' had like inputs, and are left out with their warnings. The first steps were stopped after six on purpose, which the DFT code can call a failure.", "run_times": ["relaxations with a learned potential, and not DFT (141 atoms): 45 s on one shared H100.", "search for poses with the learned potential PET-MAD-S 1.6.0 and D3 (141 atoms): 2,221 s on 16 vCPUs (AMD EPYC).", "r²SCAN+rVV10 first steps from several poses in the DFT code, 3 runs (141 atoms): 361 to 634 s each on 8 vCPUs (AMD EPYC).", "r²SCAN+rVV10 relaxation, 3 runs (141 atoms): 125 to 293 s each on 8 vCPUs (AMD EPYC).", "run in the DFT code that needed more memory, 3 runs: 233 to 313 s each on 8 vCPUs (AMD EPYC).", "r²SCAN+rVV10 single point, 3 runs (141 atoms): 136 to 215 s each on 16 vCPUs (AMD EPYC, Intel Xeon).", "rev-vdW-DF2 and RPBE single points (141 atoms): 86 s on 8 vCPUs (AMD EPYC).", "HSE06 single point (141 atoms): 16 s on one H200.", "ωB97M-V single point (141 atoms): 33 s on one H200."]}